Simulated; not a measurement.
{"series": "dissociative adsorption, as the reaction changes (crystal: Si; face: (001)-2×1; cover of the other sites: none; a guest atom: with one Ga atom in the nearest like top site that isn't bonded to the site; at the two atoms of one dimer (bare Si and bare Si))", "what_changes": "the reaction", "about": "These values are gathered from the members' own records, and the series may have further members that aren't given here. A pair of members is compared in the methods that have both. The methods disagree on it if two put it in opposite orders, each by more than any stated margin, and it's otherwise too close to tell if one is within that margin. Signs are counted likewise. A percentage is null where the mean size is within the margin. Agreement between methods doesn't show that they're right.", "quantities": [{"quantity": "the barrier from the lowest earlier minimum on the surface to the saddle, in eV", "methods_and_checks": ["Plane-wave PAW DFT on slabs in the DFT code, with no zero-point terms. A learned potential proposed the structures, r²SCAN+rVV10 converged them, and any other method is a single point on those. This sort of step missed our check against measurements. Against 3 measured activation energies of hydrides' and HCl's sticking on Si(001) and Ge(001), with zero-point terms added and the lowest of our mechanisms for each, r²SCAN+rVV10 was off by 0.33 eV on average (98% of their mean size), and too low in each. On the same structures the error was 0.26 eV (77%) in HSE06-D3(BJ), 0.21 eV (62%) in rev-vdW-DF2, 0.19 eV (57%) in RPBE. An apparent activation energy of sticking is only a rough measure of the saddle's energy from the gas. RPBE has no dispersion term, so can put a state that dispersion binds, as it does a large adsorbed molecule, far too high. The methods' agreement is therefore also counted without it."], "members": [{"member": "AsH₃(g) → AsH₂* + H*", "r²SCAN+rVV10": 0.54, "HSE06-D3(BJ)": 0.6, "rev-vdW-DF2": 0.52, "RPBE": 0.5}, {"member": "BH₃(g) → BH₂* + H*", "note": "Its own record lists a doubt. In its lowest product a fragment is also bonded to a further atom of the surface, and other members may have missed such a form.", "r²SCAN+rVV10": 0.08, "HSE06-D3(BJ)": 0.08, "rev-vdW-DF2": 0.07, "RPBE": 0.08}, {"member": "GeH₄(g) → GeH₃* + H*", "r²SCAN+rVV10": 0.39, "HSE06-D3(BJ)": 0.41, "rev-vdW-DF2": 0.43, "RPBE": 0.34}, {"member": "PH₃(g) → PH₂* + H*", "note": "Its own record lists a doubt.", "r²SCAN+rVV10": 0.8, "HSE06-D3(BJ)": 0.87, "rev-vdW-DF2": 0.77, "RPBE": 0.73}, {"member": "SiH₂Cl₂(g) → SiHCl₂* + H*", "note": "Its own record lists a doubt.", "r²SCAN+rVV10": 0.36, "HSE06-D3(BJ)": 0.39, "rev-vdW-DF2": 0.42, "RPBE": 0.21}, {"member": "SiH₃CH₃(g) → SiH₂CH₃* + H*", "r²SCAN+rVV10": 0.25, "HSE06-D3(BJ)": 0.27, "rev-vdW-DF2": 0.32, "RPBE": 0.33}, {"member": "SiH₄(g) → SiH₃* + H*", "r²SCAN+rVV10": 0.34, "HSE06-D3(BJ)": 0.38, "rev-vdW-DF2": 0.4, "RPBE": 0.2}, {"member": "Si₂H₆(g) → Si₂H₅* + H*", "r²SCAN+rVV10": 0.17, "HSE06-D3(BJ)": 0.2, "rev-vdW-DF2": 0.25, "RPBE": 0.23}], "agreement": {"margin": 0.03, "all methods but RPBE": {"on_each_member's_sign": {"agree": 8, "disagree": 0}, "on_each_pair's_order": {"agree": 25, "disagree": 0, "too_close_to_tell": 3}}, "all methods": {"on_each_member's_sign": {"agree": 8, "disagree": 0}, "on_each_pair's_order": {"agree": 20, "disagree": 2, "too_close_to_tell": 6}}, "HSE06-D3(BJ) against r²SCAN+rVV10": {"on_each_member's_sign": {"agree": 8, "disagree": 0}, "on_each_pair's_order": {"agree": 25, "disagree": 0, "too_close_to_tell": 3}, "mean_difference": 0.0337, "mean_absolute_difference_as_percent_of_the_mean_size": 9.2, "mean_absolute_difference_in_changes_between_members_as_percent_of_their_mean_size": 10.2}, "rev-vdW-DF2 against r²SCAN+rVV10": {"on_each_member's_sign": {"agree": 8, "disagree": 0}, "on_each_pair's_order": {"agree": 25, "disagree": 0, "too_close_to_tell": 3}, "mean_difference": 0.0312, "mean_absolute_difference_as_percent_of_the_mean_size": 12.6, "mean_absolute_difference_in_changes_between_members_as_percent_of_their_mean_size": 19.8}, "RPBE against r²SCAN+rVV10": {"on_each_member's_sign": {"agree": 8, "disagree": 0}, "on_each_pair's_order": {"agree": 21, "disagree": 2, "too_close_to_tell": 5}, "mean_difference": -0.0388, "mean_absolute_difference_as_percent_of_the_mean_size": 20.1, "mean_absolute_difference_in_changes_between_members_as_percent_of_their_mean_size": 38.6}}}, {"quantity": "the largest rise on the whole way from the reactants to the products, any desorption included, in eV", "methods_and_checks": ["Plane-wave PAW DFT on slabs in the DFT code, with no zero-point terms. A learned potential proposed the structures, r²SCAN+rVV10 converged them, and any other method is a single point on those. This sort of step missed our check against measurements. Against 3 measured activation energies of hydrides' and HCl's sticking on Si(001) and Ge(001), with zero-point terms added and the lowest of our mechanisms for each, r²SCAN+rVV10 was off by 0.33 eV on average (98% of their mean size), and too low in each. On the same structures the error was 0.26 eV (77%) in HSE06-D3(BJ), 0.21 eV (62%) in rev-vdW-DF2, 0.19 eV (57%) in RPBE. An apparent activation energy of sticking is only a rough measure of the saddle's energy from the gas. RPBE has no dispersion term, so can put a state that dispersion binds, as it does a large adsorbed molecule, far too high. The methods' agreement is therefore also counted without it."], "members": [{"member": "AsH₃(g) → AsH₂* + H*", "r²SCAN+rVV10": 0.54, "HSE06-D3(BJ)": 0.6, "rev-vdW-DF2": 0.52, "RPBE": 0.5}, {"member": "BH₃(g) → BH₂* + H*", "note": "Its own record lists a doubt. In its lowest product a fragment is also bonded to a further atom of the surface, and other members may have missed such a form.", "r²SCAN+rVV10": 0.08, "HSE06-D3(BJ)": 0.08, "rev-vdW-DF2": 0.07, "RPBE": 0.08}, {"member": "GeH₄(g) → GeH₃* + H*", "r²SCAN+rVV10": 0.39, "HSE06-D3(BJ)": 0.41, "rev-vdW-DF2": 0.43, "RPBE": 0.37}, {"member": "PH₃(g) → PH₂* + H*", "note": "Its own record lists a doubt.", "r²SCAN+rVV10": 0.8, "HSE06-D3(BJ)": 0.87, "rev-vdW-DF2": 0.77, "RPBE": 0.73}, {"member": "SiH₂Cl₂(g) → SiHCl₂* + H*", "note": "Its own record lists a doubt.", "r²SCAN+rVV10": 0.36, "HSE06-D3(BJ)": 0.39, "rev-vdW-DF2": 0.42, "RPBE": 0.39}, {"member": "SiH₃CH₃(g) → SiH₂CH₃* + H*", "r²SCAN+rVV10": 0.25, "HSE06-D3(BJ)": 0.27, "rev-vdW-DF2": 0.32, "RPBE": 0.33}, {"member": "SiH₄(g) → SiH₃* + H*", "r²SCAN+rVV10": 0.34, "HSE06-D3(BJ)": 0.38, "rev-vdW-DF2": 0.4, "RPBE": 0.35}, {"member": "Si₂H₆(g) → Si₂H₅* + H*", "r²SCAN+rVV10": 0.17, "HSE06-D3(BJ)": 0.2, "rev-vdW-DF2": 0.25, "RPBE": 0.35}], "agreement": {"margin": 0.03, "all methods but RPBE": {"on_each_member's_sign": {"agree": 8, "disagree": 0}, "on_each_pair's_order": {"agree": 25, "disagree": 0, "too_close_to_tell": 3}}, "all methods": {"on_each_member's_sign": {"agree": 8, "disagree": 0}, "on_each_pair's_order": {"agree": 21, "disagree": 0, "too_close_to_tell": 7}}, "HSE06-D3(BJ) against r²SCAN+rVV10": {"on_each_member's_sign": {"agree": 8, "disagree": 0}, "on_each_pair's_order": {"agree": 25, "disagree": 0, "too_close_to_tell": 3}, "mean_difference": 0.0337, "mean_absolute_difference_as_percent_of_the_mean_size": 9.2, "mean_absolute_difference_in_changes_between_members_as_percent_of_their_mean_size": 10.2}, "rev-vdW-DF2 against r²SCAN+rVV10": {"on_each_member's_sign": {"agree": 8, "disagree": 0}, "on_each_pair's_order": {"agree": 25, "disagree": 0, "too_close_to_tell": 3}, "mean_difference": 0.0312, "mean_absolute_difference_as_percent_of_the_mean_size": 12.6, "mean_absolute_difference_in_changes_between_members_as_percent_of_their_mean_size": 19.8}, "RPBE against r²SCAN+rVV10": {"on_each_member's_sign": {"agree": 8, "disagree": 0}, "on_each_pair's_order": {"agree": 21, "disagree": 0, "too_close_to_tell": 7}, "mean_difference": 0.0212, "mean_absolute_difference_as_percent_of_the_mean_size": 14.7, "mean_absolute_difference_in_changes_between_members_as_percent_of_their_mean_size": 34.2}}}, {"quantity": "the saddle's energy from the gas, in eV", "methods_and_checks": ["Plane-wave PAW DFT on slabs in the DFT code, with no zero-point terms. A learned potential proposed the structures, r²SCAN+rVV10 converged them, and any other method is a single point on those. This sort of step missed our check against measurements. Against 3 measured activation energies of hydrides' and HCl's sticking on Si(001) and Ge(001), with zero-point terms added and the lowest of our mechanisms for each, r²SCAN+rVV10 was off by 0.33 eV on average (98% of their mean size), and too low in each. On the same structures the error was 0.26 eV (77%) in HSE06-D3(BJ), 0.21 eV (62%) in rev-vdW-DF2, 0.19 eV (57%) in RPBE. An apparent activation energy of sticking is only a rough measure of the saddle's energy from the gas. RPBE has no dispersion term, so can put a state that dispersion binds, as it does a large adsorbed molecule, far too high. The methods' agreement is therefore also counted without it."], "members": [{"member": "AsH₃(g) → AsH₂* + H*", "r²SCAN+rVV10": -0.34, "HSE06-D3(BJ)": -0.47, "rev-vdW-DF2": -0.22, "RPBE": 0.17}, {"member": "BH₃(g) → BH₂* + H*", "note": "Its own record lists a doubt. In its lowest product a fragment is also bonded to a further atom of the surface, and other members may have missed such a form.", "r²SCAN+rVV10": -2.11, "HSE06-D3(BJ)": -2.07, "rev-vdW-DF2": -1.88, "RPBE": -1.57}, {"member": "GeH₄(g) → GeH₃* + H*", "r²SCAN+rVV10": -0.04, "HSE06-D3(BJ)": -0.14, "rev-vdW-DF2": 0.03, "RPBE": 0.37}, {"member": "PH₃(g) → PH₂* + H*", "note": "Its own record lists a doubt.", "r²SCAN+rVV10": -0.5, "HSE06-D3(BJ)": -0.56, "rev-vdW-DF2": -0.37, "RPBE": 0.02}, {"member": "SiH₂Cl₂(g) → SiHCl₂* + H*", "note": "Its own record lists a doubt.", "r²SCAN+rVV10": -0.22, "HSE06-D3(BJ)": -0.38, "rev-vdW-DF2": -0.14, "RPBE": 0.39}, {"member": "SiH₃CH₃(g) → SiH₂CH₃* + H*", "r²SCAN+rVV10": -0.25, "HSE06-D3(BJ)": -0.35, "rev-vdW-DF2": -0.13, "RPBE": 0.32}, {"member": "SiH₄(g) → SiH₃* + H*", "r²SCAN+rVV10": -0.1, "HSE06-D3(BJ)": -0.19, "rev-vdW-DF2": 0.01, "RPBE": 0.35}, {"member": "Si₂H₆(g) → Si₂H₅* + H*", "r²SCAN+rVV10": -0.41, "HSE06-D3(BJ)": -0.57, "rev-vdW-DF2": -0.3, "RPBE": 0.35}], "agreement": {"margin": 0.03, "all methods but RPBE": {"on_each_member's_sign": {"agree": 6, "disagree": 0, "too_close_to_tell": 2}, "on_each_pair's_order": {"agree": 25, "disagree": 0, "too_close_to_tell": 3}}, "all methods": {"on_each_member's_sign": {"agree": 1, "disagree": 6, "too_close_to_tell": 1}, "on_each_pair's_order": {"agree": 18, "disagree": 2, "too_close_to_tell": 8}}, "HSE06-D3(BJ) against r²SCAN+rVV10": {"on_each_member's_sign": {"agree": 8, "disagree": 0}, "on_each_pair's_order": {"agree": 26, "disagree": 0, "too_close_to_tell": 2}, "mean_difference": -0.095, "mean_absolute_difference_as_percent_of_the_mean_size": 21.2, "mean_absolute_difference_in_changes_between_members_as_percent_of_their_mean_size": 11.8}, "rev-vdW-DF2 against r²SCAN+rVV10": {"on_each_member's_sign": {"agree": 6, "disagree": 0, "too_close_to_tell": 2}, "on_each_pair's_order": {"agree": 26, "disagree": 0, "too_close_to_tell": 2}, "mean_difference": 0.121, "mean_absolute_difference_as_percent_of_the_mean_size": 24.4, "mean_absolute_difference_in_changes_between_members_as_percent_of_their_mean_size": 8.2}, "RPBE against r²SCAN+rVV10": {"on_each_member's_sign": {"agree": 1, "disagree": 6, "too_close_to_tell": 1}, "on_each_pair's_order": {"agree": 19, "disagree": 2, "too_close_to_tell": 7}, "mean_difference": 0.546, "mean_absolute_difference_as_percent_of_the_mean_size": 110.1, "mean_absolute_difference_in_changes_between_members_as_percent_of_their_mean_size": 20.1}}}, {"quantity": "the adsorption energy, in eV", "methods_and_checks": ["Plane-wave PAW DFT on slabs in the DFT code, with no zero-point terms. A learned potential proposed the structures, r²SCAN+rVV10 converged them, and any other method is a single point on those. This sort of step missed our check against measurements. Against 3 measured activation energies of hydrides' and HCl's sticking on Si(001) and Ge(001), with zero-point terms added and the lowest of our mechanisms for each, r²SCAN+rVV10 was off by 0.33 eV on average (98% of their mean size), and too low in each. On the same structures the error was 0.26 eV (77%) in HSE06-D3(BJ), 0.21 eV (62%) in rev-vdW-DF2, 0.19 eV (57%) in RPBE. An apparent activation energy of sticking is only a rough measure of the saddle's energy from the gas. RPBE has no dispersion term, so can put a state that dispersion binds, as it does a large adsorbed molecule, far too high. The methods' agreement is therefore also counted without it."], "members": [{"member": "AsH₃(g) → AsH₂* + H*", "r²SCAN+rVV10": -0.88, "HSE06-D3(BJ)": -1.08, "rev-vdW-DF2": -0.74, "RPBE": -0.33}, {"member": "BH₃(g) → BH₂* + H*", "note": "Its own record lists a doubt. In its lowest product a fragment is also bonded to a further atom of the surface, and other members may have missed such a form.", "r²SCAN+rVV10": -2.19, "HSE06-D3(BJ)": -2.16, "rev-vdW-DF2": -1.95, "RPBE": -1.65}, {"member": "GeH₄(g) → GeH₃* + H*", "r²SCAN+rVV10": -0.43, "HSE06-D3(BJ)": -0.55, "rev-vdW-DF2": -0.4, "RPBE": 0.04}, {"member": "PH₃(g) → PH₂* + H*", "note": "Its own record lists a doubt.", "r²SCAN+rVV10": -1.3, "HSE06-D3(BJ)": -1.43, "rev-vdW-DF2": -1.14, "RPBE": -0.71}, {"member": "SiH₂Cl₂(g) → SiHCl₂* + H*", "note": "Its own record lists a doubt.", "r²SCAN+rVV10": -0.58, "HSE06-D3(BJ)": -0.77, "rev-vdW-DF2": -0.56, "RPBE": 0.17}, {"member": "SiH₃CH₃(g) → SiH₂CH₃* + H*", "r²SCAN+rVV10": -0.5, "HSE06-D3(BJ)": -0.62, "rev-vdW-DF2": -0.45, "RPBE": -0.01}, {"member": "SiH₄(g) → SiH₃* + H*", "r²SCAN+rVV10": -0.44, "HSE06-D3(BJ)": -0.57, "rev-vdW-DF2": -0.39, "RPBE": 0.15}, {"member": "Si₂H₆(g) → Si₂H₅* + H*", "r²SCAN+rVV10": -0.58, "HSE06-D3(BJ)": -0.76, "rev-vdW-DF2": -0.55, "RPBE": 0.12}], "agreement": {"margin": 0.03, "all methods but RPBE": {"on_each_member's_sign": {"agree": 8, "disagree": 0}, "on_each_pair's_order": {"agree": 26, "disagree": 0, "too_close_to_tell": 2}}, "all methods": {"on_each_member's_sign": {"agree": 3, "disagree": 4, "too_close_to_tell": 1}, "on_each_pair's_order": {"agree": 20, "disagree": 4, "too_close_to_tell": 4}}, "HSE06-D3(BJ) against r²SCAN+rVV10": {"on_each_member's_sign": {"agree": 8, "disagree": 0}, "on_each_pair's_order": {"agree": 26, "disagree": 0, "too_close_to_tell": 2}, "mean_difference": -0.13, "mean_absolute_difference_as_percent_of_the_mean_size": 15.9, "mean_absolute_difference_in_changes_between_members_as_percent_of_their_mean_size": 12.0}, "rev-vdW-DF2 against r²SCAN+rVV10": {"on_each_member's_sign": {"agree": 8, "disagree": 0}, "on_each_pair's_order": {"agree": 26, "disagree": 0, "too_close_to_tell": 2}, "mean_difference": 0.09, "mean_absolute_difference_as_percent_of_the_mean_size": 10.4, "mean_absolute_difference_in_changes_between_members_as_percent_of_their_mean_size": 14.2}, "RPBE against r²SCAN+rVV10": {"on_each_member's_sign": {"agree": 3, "disagree": 4, "too_close_to_tell": 1}, "on_each_pair's_order": {"agree": 20, "disagree": 4, "too_close_to_tell": 4}, "mean_difference": 0.585, "mean_absolute_difference_as_percent_of_the_mean_size": 67.8, "mean_absolute_difference_in_changes_between_members_as_percent_of_their_mean_size": 18.0}}}, {"quantity": "the reaction energy, in eV", "methods_and_checks": ["Plane-wave PAW DFT on slabs in the DFT code, with no zero-point terms. A learned potential proposed the structures, r²SCAN+rVV10 converged them, and any other method is a single point on those. This sort of step missed our check against measurements. Against 3 measured activation energies of hydrides' and HCl's sticking on Si(001) and Ge(001), with zero-point terms added and the lowest of our mechanisms for each, r²SCAN+rVV10 was off by 0.33 eV on average (98% of their mean size), and too low in each. On the same structures the error was 0.26 eV (77%) in HSE06-D3(BJ), 0.21 eV (62%) in rev-vdW-DF2, 0.19 eV (57%) in RPBE. An apparent activation energy of sticking is only a rough measure of the saddle's energy from the gas. RPBE has no dispersion term, so can put a state that dispersion binds, as it does a large adsorbed molecule, far too high. The methods' agreement is therefore also counted without it."], "members": [{"member": "AsH₃(g) → AsH₂* + H*", "r²SCAN+rVV10": -2.51, "HSE06-D3(BJ)": -2.6, "rev-vdW-DF2": -2.27, "RPBE": -1.89}, {"member": "BH₃(g) → BH₂* + H*", "note": "Its own record lists a doubt. In its lowest product a fragment is also bonded to a further atom of the surface, and other members may have missed such a form.", "r²SCAN+rVV10": -2.26, "HSE06-D3(BJ)": -2.11, "rev-vdW-DF2": -2.06, "RPBE": -1.7}, {"member": "GeH₄(g) → GeH₃* + H*", "r²SCAN+rVV10": -2.41, "HSE06-D3(BJ)": -2.49, "rev-vdW-DF2": -2.18, "RPBE": -1.81}, {"member": "PH₃(g) → PH₂* + H*", "note": "Its own record lists a doubt.", "r²SCAN+rVV10": -2.37, "HSE06-D3(BJ)": -2.41, "rev-vdW-DF2": -2.13, "RPBE": -1.76}, {"member": "SiH₂Cl₂(g) → SiHCl₂* + H*", "note": "Its own record lists a doubt. In RPBE another of its products lies lower.", "r²SCAN+rVV10": -2.49, "HSE06-D3(BJ)": -2.65, "rev-vdW-DF2": -2.29, "RPBE": -1.62}, {"member": "SiH₃CH₃(g) → SiH₂CH₃* + H*", "r²SCAN+rVV10": -2.39, "HSE06-D3(BJ)": -2.49, "rev-vdW-DF2": -2.16, "RPBE": -1.64}, {"member": "SiH₄(g) → SiH₃* + H*", "r²SCAN+rVV10": -2.28, "HSE06-D3(BJ)": -2.35, "rev-vdW-DF2": -2.05, "RPBE": -1.7}, {"member": "Si₂H₆(g) → Si₂H₅* + H*", "r²SCAN+rVV10": -2.57, "HSE06-D3(BJ)": -2.74, "rev-vdW-DF2": -2.33, "RPBE": -1.63}], "agreement": {"margin": 0.03, "all methods but RPBE": {"on_each_member's_sign": {"agree": 8, "disagree": 0}, "on_each_pair's_order": {"agree": 24, "disagree": 0, "too_close_to_tell": 4}}, "all methods": {"on_each_member's_sign": {"agree": 8, "disagree": 0}, "on_each_pair's_order": {"agree": 10, "disagree": 13, "too_close_to_tell": 5}}, "HSE06-D3(BJ) against r²SCAN+rVV10": {"on_each_member's_sign": {"agree": 8, "disagree": 0}, "on_each_pair's_order": {"agree": 24, "disagree": 0, "too_close_to_tell": 4}, "mean_difference": -0.07, "mean_absolute_difference_as_percent_of_the_mean_size": 4.5, "mean_absolute_difference_in_changes_between_members_as_percent_of_their_mean_size": 79.5}, "rev-vdW-DF2 against r²SCAN+rVV10": {"on_each_member's_sign": {"agree": 8, "disagree": 0}, "on_each_pair's_order": {"agree": 24, "disagree": 0, "too_close_to_tell": 4}, "mean_difference": 0.226, "mean_absolute_difference_as_percent_of_the_mean_size": 9.4, "mean_absolute_difference_in_changes_between_members_as_percent_of_their_mean_size": 13.8}, "RPBE against r²SCAN+rVV10": {"on_each_member's_sign": {"agree": 8, "disagree": 0}, "on_each_pair's_order": {"agree": 10, "disagree": 11, "too_close_to_tell": 7}, "mean_difference": 0.691, "mean_absolute_difference_as_percent_of_the_mean_size": 28.7, "mean_absolute_difference_in_changes_between_members_as_percent_of_their_mean_size": 123.5}}}]}